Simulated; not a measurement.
{"formula": "HoPO4", "space_group": "I4_1/amd", "property": "the optical frequencies, with the atoms that move in each", "method": {"name": "lattice dynamics at Γ, starting from the crystal as relaxed in optB88-vdW", "program": "VASP 6.6.1", "run_in": "optB88-vdW", "as_run": ["VASP calculated the vibrations at Γ from displacements in optB88-vdW, for the relaxed crystal."], "in_general": "The harmonic frequencies at the zone centre of the primitive cell are calculated in the ground state's own method and magnetic order, for a metal or an insulator. They leave out the longitudinal shift, anharmonicity and the rest of the zone, so they can't show that a crystal is stable. Against 15 or more crystals' measurements, r²SCAN's and HSE06's highest frequency was typically 2 or 3% off, more if soft. Our DFT code gives the force constants, or VASP the forces on displaced atoms, from which our own scripts take them. The scripts impose the crystal's symmetry and the acoustic sum rule, and find the modes.", "caveats": ["Our PAW files hold the 4f electrons of Ho in the core, as those of a trivalent ion, so its 4f moments and levels are left out unless a method treats that shell by name."]}, "notes": ["VASP calculated the vibrations at Γ from displacements in optB88-vdW, for the relaxed crystal."], "values": {"lowest_optical_vibration_at_Γ_in_cm⁻¹": 107, "highest_vibration_at_Γ_without_the_longitudinal_shift_in_cm⁻¹": 1021}, "structure": {"origin_choice": 2, "cell": {"a": 6.888, "c": 6.044}, "sites": [["Ho", "4a", 0, 0.75, 0.125], ["P", "4b", 0, 0.25, 0.375], ["O", "16h", 0, 0.0741, 0.2143]], "relaxed_in": "optB88-vdW", "starting_structure": "a measured one from the Crystallography Open Database"}, "notes_on_the_results": {"notes": ["Optical vibrations at Γ in cm⁻¹, each with the element that has the largest share of its kinetic energy: 107 (100% O), 129 (×2, 74% Ho), 139 (94% Ho), 179 (×2, 74% O), 197 (×2, 50% O), 225 (100% O), 261 (55% O), 296 (×2, 72% O), 302 (66% O), 310 (100% O), 330 (×2, 96% O), 398 (100% O), 468 (100% O), 493 (×2, 71% O), 539 (100% O), 551 (×2, 78% O), 610 (65% O), 633 (70% O), 948 (100% O), 952 (×2, 59% O), 961 (100% O), 980 (×2, 59% O), 1019 (56% O), 1021 (61% O). In a polar crystal these are the transverse frequencies.", "Each element's frequency in cm⁻¹, if one of its atoms moved in every primitive cell, all in step, with the other atoms held, as a root mean square over sites and directions: Ho 152, P 707 and O 575. The root mean square of all the frequencies at Γ, with the three acoustic ones as zero, is 555 cm⁻¹."]}, "run_times": {"this_calculation": ["VASP, optB88-vdW forces in one displaced cell for Γ phonons, 8 runs (12 atoms, 4×4×4 k-mesh): 83 s to 1.9 min each on 16 vCPUs, summing to 13 min."]}}